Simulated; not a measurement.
{"formula": "Ho2Cu(SO4)2(TeO3)2", "space_group": "P-1", "property": "relaxed structure and formation energy", "method": {"name": "r²SCAN", "program": "our DFT code", "known_error": "On compounds of trivalent lanthanides with 4f in the core in our tests, it missed measured volumes by 1.5% and five formation enthalpies by 0.1 eV per atom on average. Its competing phases and elements may have used any of our builds. Put on one zero, their energies agreed within 0.13 meV per atom in nine of ten, but about one magnetic run in fifty ended in another state."}, "notes": ["A learned potential took the relaxation's first steps, and DFT finished it. No distortion of lower symmetry was looked for, except any that an order of spins or orbitals brings, so the crystal may be unstable against one.", "The values with spin–orbit coupling rest on a further run, with no atom moved and the spins started along c. All the others leave it out.", "The hull is built from a list of measured and predicted phases of these elements, in the same method. Most of those were relaxed by a learned potential and then loosely by DFT, which in a few left the potential's cell as it was.", "A label such as O1 counts that element's sites, in the structure's order.", "Our list of phases has no other structure of this formula, so none was compared.", "Ho is calculated as trivalent, with its 4f electrons held in the core, so their moment and levels are left out. Its PAW file is pslibrary's, regenerated with an added f projector that was set by agreement with VASP.", "Holding 4f in the core leaves false steps in formation energy from one lanthanide to the next. In our tests against measurement, and relative to La₂O₃, the sesquioxides in plain r²SCAN are bound too weakly by 0.4 eV for each Pr, 0.25 for Nd and 0.1 for Sm, and too strongly by up to 0.1 for Tb to Er and 0.2 for Tm. Gd's and Lu's, with 4f in the valence, are 0.15 and 0.2 too weak on that scale. The steps are smaller in alloys. The energy above the hull mostly cancels these steps. r²SCAN binds monovalent Cu in oxides too weakly against divalent Cu and the metal, by about 0.1 eV for each Cu atom in our test against measurement. So it makes Cu₂O unstable against CuO and Cu, though the real one is stable. A frozen 4f shell overstates the lanthanides' contraction. In our r²SCAN tests against measured cells, insulators' volumes were typically 2% too large with Pr or Nd and 1 to 2% too small with Dy to Tm, against 0.5% too large with Y, La or Lu.", "Its gap is called direct or indirect in the zone of the magnetic cell, which is twice as large as the crystal's primitive cell and folds its bands.", "Its values with spin–orbit coupling are our DFT code's without it, plus the changes that VASP finds in r²SCAN, since our DFT code can't add it with our PAW files that hold 4f electrons in the core.", "r²SCAN can choose the wrong magnetic order, or give one to a crystal that really has none."], "caution": "Some of these results are doubtful; see the notes after them.", "values": {"formation_energy_eV_per_atom": -1.998, "energy_above_hull_meV_per_atom": 0, "band_gap_eV": 1.67, "gap_is_direct": true, "least_direct_gap_eV": 1.67, "density_g_per_cm3": 5.62, "volume_Å3_per_atom": 13.19, "magnetic_order_without_4f_moments": "antiferromagnetic", "kind_of_order_is_decided_in_this_method": true, "net_moment_without_4f_moments_μB_per_formula_unit": 0.0, "formation_energy_with_spin_orbit_eV_per_atom": -1.991, "band_gap_with_spin_orbit_eV": 1.66, "dimensions_of_bonding": 3, "is_polar": false, "nearest_neighbours_Å": {"S–O": 1.46, "Te–O": 1.88, "Cu–O": 1.94, "Ho–O": 2.25}, "neighbours": {"Ho": "8 O at 2.25 to 2.50 Å", "Cu": "6 O (2 at 1.94, 2 at 2.04 and 2 at 2.31 Å) [CuO₆ octahedron, uneven bonds, angles 86 to 94°]", "Te": "3 O (1 at 1.88, 1 at 1.89 and 1 at 1.92 Å) [TeO₃ trigonal pyramid]", "S": "4 O at 1.46 to 1.50 Å", "O1 and O7": "1 S at 1.47 to 1.48 Å and 1 Ho at 2.29 to 2.40 Å", "O2": "1 S at 1.46 Å and 1 Cu at 2.31 Å (S–O–Cu 128°)", "O3": "1 S at 1.50 Å and 2 Ho at 2.41 and 2.50 Å", "O4": "1 Te at 1.88 Å and 2 Ho at 2.30 and 2.32 Å", "O5 and O6": "1 Te at 1.89 to 1.92 Å, 1 Cu at 1.94 to 2.04 Å and 1 Ho at 2.25 to 2.46 Å"}, "shortest_distances_of_other_pairs_Å": {"Ho–Cu": 3.37, "Ho–Ho": 3.77}, "lowest_mixture_of_other_formulas": [{"formula": "Ho4(Te4O10)(SO4)4", "space_group": "P-1", "share_of_atoms": 0.905, "formation_energy_eV_per_atom": -2.118, "structure_is_by_analogy": true}, {"formula": "CuO", "space_group": "C2/c", "share_of_atoms": 0.095, "formation_energy_eV_per_atom": -0.771, "structure_is_from": "the Materials Project"}], "energy_above_that_mixture_meV_per_atom": -9}, "measured": ["Measured at 298 K: a = 5.179 Å, b = 7.814 Å, c = 8.108 Å, α = 62.79°, β = 73.84° and γ = 85.24° (Lin et al., Chemistry of Materials, 2014; COD 4001915). The relaxed volume is 1.1% smaller. In the measured cell, the relaxed fractional coordinates put every atom within 0.08 Å of its measured place.", "Measured: volume 13.33 Å³/atom (298 K, diffraction)."], "structure": {"cell": {"a": 5.149, "b": 7.81, "c": 8.092, "alpha": 62.42, "beta": 74.06, "gamma": 85.23}, "sites": [["Ho", "2i", 0.0658, 0.2504, 0.5209], ["Cu", "1a", 0, 0, 0], ["Te", "2i", 0.4929, 0.7266, 0.1539], ["S", "2i", 0.2576, 0.7463, 0.7497], ["O", "2i", 0.1484, 0.584, 0.7374], ["O", "2i", 0.1423, 0.7427, 0.9374], ["O", "2i", 0.1761, 0.9219, 0.5929], ["O", "2i", 0.2521, 0.5586, 0.3896], ["O", "2i", 0.252, 0.9275, 0.158], ["O", "2i", 0.2708, 0.187, 0.7547], ["O", "2i", 0.4457, 0.26, 0.288]], "relaxed_in": "r²SCAN", "before_relaxation": {"source": "a measured one from the Crystallography Open Database", "space_group": "P-1", "cell": {"a": 5.179, "b": 7.814, "c": 8.108, "alpha": 62.79, "beta": 73.84, "gamma": 85.24}, "sites": [["Ho", "2i", 0.0725, 0.2503, 0.5192], ["Cu", "1a", 0, 0, 0], ["Te", "2i", 0.4902, 0.7286, 0.1556], ["S", "2i", 0.2509, 0.7474, 0.7531], ["O", "2i", 0.136, 0.5844, 0.7437], ["O", "2i", 0.1371, 0.7485, 0.9374], ["O", "2i", 0.1779, 0.9218, 0.5921], ["O", "2i", 0.2531, 0.5612, 0.3905], ["O", "2i", 0.2526, 0.9279, 0.1573], ["O", "2i", 0.273, 0.1879, 0.7551], ["O", "2i", 0.4527, 0.2641, 0.2833]]}}, "notes_on_the_results": {"notes": ["Through its 8 O, Ho shares edges with 2 Ho, 1 Cu, 1 Te and 1 S, and corners with 2 Te and 2 S. Through its 6 O, Cu shares edges with 2 Ho, and corners with 4 Te and 2 S. Through its 3 O, Te shares an edge with 1 Ho, and corners with 2 Ho and 2 Cu. Through its 4 O, S shares an edge with 1 Ho, and corners with 2 Ho and 1 Cu.", "The formation energy is relative to hcp Ho (taken without spin, though weak 5d moments would lower that metal by about 20 meV per atom in r²SCAN with 4f frozen), fcc Cu, trigonal Te, orthorhombic S₈ and O₂ molecules.", "The relaxed crystal is itself among the listed phases, one from the Materials Project, and the Materials Project or the COD lists a sample in its space group.", "In VASP's r²SCAN, the gap with spin–orbit coupling is 1.65 eV, against 1.66 eV without it.", "Without a U, the gap in r²SCAN of a compound with moments on an open d shell can be several times too narrow."]}, "run_times": {"relaxation_and_ground_state": ["The learned potential PET-OMat, first guess at the structure, which DFT may not use (21 atoms): 14 s on 4 vCPUs (AMD EPYC).", "Our DFT code, r²SCAN single point, 17 runs (spin-polarised): from 8 s (21 atoms, 45 k-points, light settings) to 79 s (42 atoms, 90 k-points) on 16 vCPUs (AMD EPYC), summing to 5.5 min.", "Our DFT code, r²SCAN single point (21 atoms, 45 k-points, light settings): 16 s on 4 vCPUs (AMD EPYC).", "Our DFT code, r²SCAN relaxation (21 atoms, 45 k-points, spin-polarised, 7 steps): 22 s on 16 vCPUs (AMD EPYC).", "Our DFT code, r²SCAN single point with band energies, 2 runs (42 atoms, 90 k-points, spin-polarised): 81 s (bands at 45 k-points) and 1.9 min (bands at 94 k-points) on 16 vCPUs (AMD EPYC)."]}}